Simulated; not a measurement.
{"formula": "PaHICl", "space_group": "R3m", "property": "Bader charges", "method": {"name": "r²SCAN+rVV10, with Bader's analysis of the density", "program": "our DFT code", "known_error": "In our tests on over 100 crystals, our DFT code's and VASP's mean charges of an element differed by 0.01 e in the median, and by about 0.3 e at most, in perchlorates, where our DFT code's match a calculation with all the electrons."}, "notes": ["A Bader charge is not an oxidation state: in a salt it's usually smaller, and in an alloy it also counts how the atoms share the space.", "Our own script averages the atoms' charges, and gives any maximum of the density on a bond between two like atoms of a non-metal or metalloid to those atoms.", "Electrons between the atoms, as in an electride, count as an atom's unless the density has a maximum there.", "The values leave out spin–orbit coupling.", "The remaining notes are on the crystal's structure and ground state.", "Few compounds of Pa have been made, so a missing competing phase is likelier than usual.", "A partly filled 5f shell has several states in r²SCAN, and a calculation can end in one that is up to 0.1 eV per atom above the lowest, with another gap and another ranking of the magnetic orders. In our tests, r²SCAN's volumes for metals with moments on uranium, plutonium or americium ran from 6% too small to 15% too large.", "The ground state's moments on protactinium are the spins alone, without the orbital moments that spin–orbit coupling brings. The real moments on protactinium, and their order, may be quite different, and in many such metals they vanish.", "DFT can miss strong correlation in the 5f bands of protactinium, so the real states at the Fermi level may be quite different.", "Without a U, r²SCAN+rVV10 can turn an insulating oxide or halide with moments into a metal.", "r²SCAN+rVV10 can give a metal moments that are too large, or that the real one lacks, and can choose the wrong order."], "caution": "The crystal's structure or ground state is in some doubt; see the notes after the results.", "structure": {"cell": {"a": 3.899, "c": 21.9}, "sites": [["Pa", "3a", 0, 0, 0], ["H", "3a", 0, 0, 0.3353], ["I", "3a", 0, 0, 0.7699], ["Cl", "3a", 0, 0, 0.5827]], "relaxed_in": "r²SCAN+rVV10", "starting_structure": "a calculated one from the Alexandria database"}, "values": {"mean_charges_e": {"Pa": 1.92, "H": -0.62, "I": -0.56, "Cl": -0.73}, "mean_basin_volumes_Å3": {"Pa": 20.7, "H": 6.9, "I": 39.0, "Cl": 29.4}}, "ground_state": {"method": "r²SCAN+rVV10", "program": "our DFT code", "energy_above_hull_meV_per_atom": 11, "magnetic_order": "ferromagnetic", "kind_of_order_is_decided_in_this_method": false}, "notes_on_the_results": {"notes": ["The remaining notes are on the crystal's structure and ground state.", "The magnetic order is undecided, since the lowest states are too close to rank with confidence."]}, "run_times": {"this_property": ["Our DFT code, r²SCAN+rVV10 single point with Bader charges (4 atoms, 2,704 k-points, spin-polarised): 57 s on 16 vCPUs (Intel Xeon)."]}}